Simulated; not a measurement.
{"series": "SiIN(C(CH3)(NCH3))(CH3)* → SiN(C(CH3)(NCH3))(CH3)* + I*, on the clean faces of conductors", "what_changes": "the face", "about": "These values are gathered from the members' own records, and the series may have further members that aren't given here. A pair of members is compared in the methods that have both. The methods disagree on it if two put it in opposite orders, each by more than any stated margin, and it's otherwise too close to tell if one is within that margin. Signs are counted likewise. A percentage is null where the mean size is within the margin. Agreement between methods doesn't show that they're right.", "quantities": [{"quantity": "the reaction's energy, in eV", "methods_and_checks": ["Plane-wave PAW DFT. rev-vdW-DF2 made the structures and vibrations, from starts that learned potentials proposed, and r²SCAN+rVV10, optB88-vdW and RPBE are single points on those structures. optB88-vdW is close kin to rev-vdW-DF2, so their agreement shows little, and RPBE has no dispersion, so it binds large fragments too weakly. A star marks what is adsorbed. Each fragment is alone in its cell on a clean face, where a film that grows is crowded and rough. Energies are electronic, with no zero-point energy unless they say so. Against 9 binding energies of H, O and small molecules on Ru, Rh and Ir, derived from measurements, the mean absolute error was 0.33 eV (29% of the mean size) in rev-vdW-DF2, 0.49 (43%) in r²SCAN+rVV10, 0.33 (29%) in optB88-vdW and 0.29 (25%) in RPBE. In rev-vdW-DF2, all of them were too strong. RPBE's error is mostly that of NH₃ and two alkanes, which it binds too weakly or not at all. In rev-vdW-DF2, 7 differences between them of over 0.2 eV (0.61 on average) were 25% off, and 100% had the right sign. So rev-vdW-DF2 missed our pass mark (0.2 eV and 25%, with differences under 50% off and 85% right in sign). Trends between faces are barely tested. No measured case had a halogen, a precursor or a large ligand, or was on Mo or a compound."], "members": [{"member": "CoSi(100)", "rev-vdW-DF2": 0.14, "r²SCAN+rVV10": 0.22, "optB88-vdW": 0.18, "RPBE": 0.37}, {"member": "CoSi₂(110)", "rev-vdW-DF2": -0.69, "r²SCAN+rVV10": -0.91, "optB88-vdW": -0.46, "RPBE": -1.09}, {"member": "CoSi₂(111)", "rev-vdW-DF2": -0.4, "r²SCAN+rVV10": -0.62, "RPBE": -0.69}, {"member": "CsCl-type RuSi(110)", "rev-vdW-DF2": 0.11, "r²SCAN+rVV10": 0.13, "optB88-vdW": 0.22, "RPBE": 0.24}, {"member": "IrSi(011)", "rev-vdW-DF2": -0.06, "r²SCAN+rVV10": -0.04, "optB88-vdW": -0.05, "RPBE": -0.42}, {"member": "MnP-type RhSi(011)", "rev-vdW-DF2": -0.06, "r²SCAN+rVV10": 0.02, "optB88-vdW": -0.04, "RPBE": -0.22}, {"member": "NiSi(010)", "rev-vdW-DF2": -0.29, "r²SCAN+rVV10": -0.32, "optB88-vdW": -0.14, "RPBE": -0.54}, {"member": "NiSi(111)", "rev-vdW-DF2": -0.91, "r²SCAN+rVV10": -1.11, "optB88-vdW": -0.86, "RPBE": -1.01}, {"member": "NiSi₂(111)", "rev-vdW-DF2": -0.08, "r²SCAN+rVV10": -0.14, "optB88-vdW": -0.06, "RPBE": -0.32}, {"member": "ScSi(010)", "rev-vdW-DF2": -1.26, "r²SCAN+rVV10": -1.42, "optB88-vdW": -1.27, "RPBE": -1.6}, {"member": "δ-Ni₂Si(100)", "note": "SiN(C(CH3)(NCH3))(CH3)* moves an atom of the slab by 0.8 Å, so it doesn't simply lie on the face as that was cut.", "rev-vdW-DF2": -0.56, "r²SCAN+rVV10": -0.52, "optB88-vdW": -0.54, "RPBE": -0.93}]}, {"quantity": "the barrier, as the rise from the reactants to the highest of them, the top and the products, in eV", "methods_and_checks": ["Plane-wave PAW DFT. rev-vdW-DF2 made the structures and vibrations, from starts that learned potentials proposed, and r²SCAN+rVV10, optB88-vdW and RPBE are single points on those structures. optB88-vdW is close kin to rev-vdW-DF2, so their agreement shows little, and RPBE has no dispersion, so it binds large fragments too weakly. A star marks what is adsorbed. Each fragment is alone in its cell on a clean face, where a film that grows is crowded and rough. Energies are electronic, with no zero-point energy unless they say so. Against 15 barriers of small molecules on Ru, Rh, Ir and NiAl, derived from measurements (three are those of functionals that match molecular beams, one of them RPBE), the mean absolute error was 0.41 eV (46% of the mean size) in rev-vdW-DF2, 0.50 (55%) in r²SCAN+rVV10, 0.35 (39%) in optB88-vdW and 0.16 (18%) in RPBE. On average rev-vdW-DF2 put the 7 from the gas 0.56 eV (77%) too low, the 5 splittings on the surface 0.29 eV (31%) too low and the 3 recombinations 0.28 eV (22%) too high. In rev-vdW-DF2, 29 differences between them of over 0.2 eV (0.87 on average) were 58% off, and 86% had the right sign. So rev-vdW-DF2 missed our pass mark (0.2 eV and 25%, with differences under 50% off and 85% right in sign). RPBE met it. Trends between faces are barely tested. No measured case had a halogen, a precursor or a large ligand, or was on Mo or a silicide."], "members": [{"member": "CoSi(100)", "rev-vdW-DF2": 0.14, "r²SCAN+rVV10": 0.22, "optB88-vdW": 0.18, "RPBE": 0.37}, {"member": "CoSi₂(110)", "rev-vdW-DF2": 0.3, "r²SCAN+rVV10": 0.31, "optB88-vdW": 0.36, "RPBE": 0.51}, {"member": "CoSi₂(111)", "rev-vdW-DF2": 0.7, "r²SCAN+rVV10": 0.72, "optB88-vdW": 0.77, "RPBE": 0.71}, {"member": "CsCl-type RuSi(110)", "note": "The top moves an atom of the slab by 0.77 Å, so it doesn't simply lie on the face as that was cut.", "rev-vdW-DF2": 0.39, "r²SCAN+rVV10": 0.41, "optB88-vdW": 0.41, "RPBE": 0.4}, {"member": "IrSi(011)", "rev-vdW-DF2": 0.42, "r²SCAN+rVV10": 0.54, "optB88-vdW": 0.41, "RPBE": 0.49}, {"member": "MnP-type RhSi(011)", "rev-vdW-DF2": 0.28, "r²SCAN+rVV10": 0.29, "optB88-vdW": 0.28, "RPBE": 0.17}, {"member": "NiSi(010)", "rev-vdW-DF2": 0.05, "r²SCAN+rVV10": 0.03, "optB88-vdW": 0.1, "RPBE": 0.19}, {"member": "NiSi(111)", "note": "The top moves an atom of the slab by 0.99 Å, so it doesn't simply lie on the face as that was cut.", "r²SCAN+rVV10": 0.17, "RPBE": 0.28}, {"member": "NiSi₂(111)", "rev-vdW-DF2": 0.24, "r²SCAN+rVV10": 0.27, "optB88-vdW": 0.24, "RPBE": 0.19}, {"member": "ScSi(010)", "rev-vdW-DF2": 0.01, "r²SCAN+rVV10": 0.03, "optB88-vdW": 0.0, "RPBE": 0.0}, {"member": "δ-Ni₂Si(100)", "note": "SiN(C(CH3)(NCH3))(CH3)* moves an atom of the slab by 0.8 Å, so it doesn't simply lie on the face as that was cut.", "rev-vdW-DF2": 0.05, "r²SCAN+rVV10": 0.06, "optB88-vdW": 0.04, "RPBE": 0.02}]}]}